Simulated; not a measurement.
{"formula": "KBiMo2O8", "space_group": "P-3m1", "property": "relaxed structure and formation energy", "method": {"name": "r²SCAN", "program": "dft", "known_error": "On oxides and halides in our tests, it missed measured formation enthalpies by 0.07 eV per atom and volumes by 1% on average. Its competing phases and elements may have used any of our builds. Put on one zero, their energies agreed within 0.13 meV per atom in nine of ten, but about one magnetic run in fifty ended in another state."}, "notes": ["A learned potential took the relaxation's first steps, and DFT finished it. No distortion of lower symmetry was looked for, except any that an order of spins or orbitals brings, so the crystal may be unstable against one.", "The values with spin–orbit coupling rest on a further run, with no atom moved. All the others leave it out. In our tests on four compounds of Pb, formation energies lay 0.12 eV per atom below measured enthalpies on average without the coupling, and 0.03 below with it.", "The hull is built from a list of measured and predicted phases of these elements, in the same method. Most of those were relaxed by a learned potential and then loosely by DFT, which in a few left the potential's cell as it was.", "In our tests the cohesive energies of 22 transition metals missed by 0.4 eV per atom on average, and a compound carries its elements' errors in proportion.", "Without spin–orbit coupling, which lowers free atoms of Tl, Pb, Bi and Po, the cohesive energy is too high.", "A label such as O1 counts that element's sites, in the structure's order.", "The formation energy is relative to bcc K, rhombohedral Bi, bcc Mo and O₂ molecules.", "With spin–orbit coupling a gap in r²SCAN is usually too narrow, so it needn't be nearer the real one than the gap without."], "caution": "Some of these results are doubtful; see the notes after them.", "structure": {"cell": {"a": 6.001, "c": 7.475}, "sites": [["K", "1a", 0, 0, 0], ["Bi", "1b", 0, 0, 0.5], ["Mo", "2d", "1/3", "2/3", 0.2229], ["O", "2d", "1/3", "2/3", -0.007], ["O", "6i", 0.1707, 0.8293, 0.2994]], "relaxed_in": "r²SCAN", "before_relaxation": {"source": "a calculated one from the Alexandria database", "space_group": "P-3m1", "cell": {"a": 6.104, "c": 7.668}, "sites": [["K", "1a", 0, 0, 0], ["Bi", "1b", 0, 0, 0.5], ["Mo", "2d", "1/3", "2/3", 0.2311], ["O", "2d", "1/3", "2/3", 0.0034], ["O", "6i", 0.1701, 0.8299, 0.3049]]}}, "values": {"formation_energy_eV_per_atom": -2.012, "energy_above_hull_meV_per_atom": 50, "cohesive_energy_eV_per_atom": 5.11, "band_gap_eV": 3.77, "gap_is_direct": false, "least_direct_gap_eV": 3.84, "density_g_per_cm3": 4.05, "volume_Å3_per_atom": 19.43, "magnetic_order": "none", "formation_energy_with_spin_orbit_eV_per_atom": -1.964, "band_gap_with_spin_orbit_eV": 3.28, "least_direct_gap_with_spin_orbit_eV": 3.28, "dimensions_of_bonding": 3, "is_polar": false, "nearest_neighbours_Å": {"Mo–O": 1.72, "Bi–O": 2.32, "K–O": 2.86}, "neighbours": {"K": "12 O (6 at 2.86 and 6 at 3.47 Å)", "Bi": "6 O at 2.32 Å [BiO₆ octahedron, angles 83 to 97°]", "Mo": "4 O (1 at 1.72 and 3 at 1.78 Å) [MoO₄ tetrahedron]", "O1": "1 Mo at 1.72 Å and 3 K at 3.47 Å", "O2": "1 Mo at 1.78 Å, 1 Bi at 2.32 Å (Mo–O–Bi 158°) and 1 K at 2.86 Å"}, "shortest_distances_of_other_pairs_Å": {"K–Bi": 3.74, "K–Mo": 3.84}, "lowest_mixture_of_other_formulas": [{"formula": "Bi2Mo2O9", "space_group": "P2_1/c", "share_of_atoms": 0.542, "formation_energy_eV_per_atom": -1.857, "structure_is_from": "the Materials Project"}, {"formula": "K2Mo2O7", "space_group": "P-1", "share_of_atoms": 0.458, "formation_energy_eV_per_atom": -2.25, "structure_is_from": "the Materials Project"}], "energy_above_that_mixture_meV_per_atom": 25}, "notes_on_the_results": {"notes": ["Through its 6 O, Bi shares corners with 6 Mo. Through its 4 O, Mo shares corners with 3 Bi. That count leaves out K.", "The crystal lies 50 meV per atom above another structure of this formula, one built by analogy with a form of RbBiMo₂O₈, in space group P2_1/c. That structure has a formation energy of −2.062 eV per atom and 14.8 Å³ per atom, and is listed with 48 atoms in its primitive cell. On its own mesh of k-points, that structure's gap is 3.3 eV in r²SCAN.", "No moments survive from a start with parallel spins.", "The band gap is indirect, from H to L. The least direct gap lies at H.", "Without spin–orbit coupling, a wide gap in r²SCAN of an oxide of Bi is typically within about 10% of the measured edge of absorption."]}, "run_times": {"relaxation_and_ground_state": ["The learned potential PET-MAD, first guess at the structure, which DFT may not use (12 atoms): 13 s on 4 vCPUs (Intel Xeon).", "r²SCAN single point, 3 runs (12 atoms): from 8 s (36 k-points, spin-polarised) to 15 s (144 k-points) on 4 vCPUs, summing to 32 s.", "r²SCAN relaxation (12 atoms, 36 k-points, 5 steps): 16 s on 4 vCPUs (Intel Xeon).", "r²SCAN single point with band energies, 2 runs (12 atoms, 36 k-points): 12 s (bands at 15 k-points) and 19 s (bands at 39 k-points) on 4 vCPUs (Intel Xeon).", "r²SCAN+SOC single point with band energies, 2 runs (12 atoms, 36 k-points): 7 s (bands at 9 k-points) and 9 s (with a search for the band edges over many further k-points) on 16 vCPUs (Intel Xeon).", "Together these used 10 vCPU-minutes."]}}